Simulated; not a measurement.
{"formula": "MnSiO3", "space_group": "Pbcn", "property": "altermagnetism and spin splitting", "method": {"name": "r²SCAN+U (U = 1.7 eV on Mn)", "program": "dft", "known_error": "Its classing of a given order agreed with a second analysis for all 137 antiferromagnets in our tests, so it is as sure as the calculated order and structure."}, "notes": ["The remaining notes are on the crystal's structure and ground state.", "In our tests on oxides of divalent Mn or Ni, the gap in r²SCAN with a U was mostly too narrow, by up to 1.8 eV.", "r²SCAN+U can choose the wrong magnetic order, or give one to a crystal that really has none."], "caution": "The crystal's structure or ground state is in some doubt; see the notes after the results.", "values": {"is_altermagnet": false, "largest_spin_moment_within_a_sphere_μB": 4.23, "best_other_order_less_best_altermagnet_meV_per_magnetic_atom": -1.4}, "structure": {"cell": {"a": 9.442, "b": 9.155, "c": 5.395}, "sites": [["Mn", "4c", 0, 0.1007, 0.25], ["Mn", "4c", 0, 0.7361, 0.25], ["Si", "8d", 0.2057, 0.4127, 0.0856], ["O", "8d", 0.123, 0.0914, 0.587], ["O", "8d", 0.1271, 0.258, 0.0656], ["O", "8d", 0.1504, 0.4969, 0.8308]], "relaxed_in": "r²SCAN+U (U = 1.7 eV on Mn)", "starting_structure": "a calculated one from the Alexandria database"}, "ground_state": {"method": "r²SCAN+U", "program": "dft", "energy_above_hull_meV_per_atom": 6, "magnetic_order": "antiferromagnetic"}, "notes_on_the_results": {"notes": ["In the calculated order, spins are opposed in all of the Mn1–Mn2 pairs at 3.08 Å and in all of the Mn1–Mn1 pairs at 3.27 Å. An element's sites are numbered as they come in the structure. The real crystal's pattern can be another.", "It isn't an altermagnet, since an inversion takes one spin's atoms to the other's, which makes the two spins' bands the same at every k-point. Of the orders that were searched, the best altermagnet lies 1.4 meV per Mn higher. That compares the best order of each sort on the structure and k-points of the search's rougher runs, and so leaves out what each gains by relaxing.", "The remaining notes are on the crystal's structure and ground state.", "The crystal lies 6 meV per atom above another structure of this formula, a measured one (COD 1544673) in space group P-1."]}}